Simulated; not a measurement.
{"formula": "Er6Zn23Ge", "space_group": "Fm-3m", "property": "optical response and colour of a metal", "method": {"name": "r²SCAN", "program": "our DFT code", "known_error": "In our tests on 21 metals, its reflectance near 633 nm missed the measured one by 4 percentage points in the median, but by 19 to 28 in copper, TiN and AuAl₂, and in an earlier test by 38 in VN."}, "notes": ["The spectrum is that of independent particles, without local fields or spin–orbit coupling. The free electrons' damping isn't calculated, but taken as 0.1 eV. The transitions between bands are smeared by 0.1 eV, and their lifetimes, which would smooth peaks and dips, are left out.", "A reflectance is a flat surface's at normal incidence, and the colour is that of its mirror reflection in daylight. They and ε are means over polarisations. The film is free-standing and has that mean ε, and the sunlight is AM1.5G. The sphere is far smaller than the wavelength, and a value for a range is a mean over photon energy. The dip is the lowest clear local minimum from 390 to 750 nm, and its place is only rough.", "The 4f electrons of Er are held in the core, so every transition from or to them is missing.", "The lowest plasmon is taken as the first energy at which ε₁ rises through zero with an ε₂ under 2, or under 5 if that zero is sharp. The strongest peak of energy loss can lie far higher. Over 8 eV ε₁ often grazes zero, so the plasmon can be many eV wide, and another zero could have counted. Its energy hasn't been tested against measurement.", "The remaining notes are on the crystal's structure and ground state.", "Er is calculated as trivalent, with its 4f electrons held in the core, so their moment and levels are left out. Its PAW file is pslibrary's, regenerated with an added f projector that was set by agreement with VASP."], "values": {"unscreened_plasma_energy_of_free_electrons_eV": 3.46, "lowest_plasmon_eV": 13.3, "interband_onset_eV": null, "reflectance_percent": {"450 nm": 55, "550 nm": 59, "633 nm": 60, "650 nm": 60}, "permittivity_at_633_nm": {"ε1": -3.8, "ε2": 25}, "dip_in_reflectance": {"wavelength_nm": 480, "reflectance_percent": 55}, "interband_ε2": {"0.5 eV": 102, "0.75 eV": 69, "1 eV": 42, "1.25 eV": 36, "1.5 eV": 27, "2 eV": 25, "3 eV": 18, "5 eV": 6.2}, "plasmonic_quality_−ε1/ε2_at_633_nm": 0.15, "colour_CIELAB": {"L*": 81, "a*": 0, "b*": 4, "C*": 4}, "sunlight_absorbed_by_an_opaque_piece_percent": 36, "daylight_through_a_10_nm_film_percent": 20, "absorption_of_a_small_sphere_in_water_um2_per_um3": {"400 to 700 nm": 13, "700 to 1350 nm": 4.6}, "mean_interband_ε2_from_800_to_2500_nm": 51}, "structure": {"cell": {"a": 12.607}, "sites": [["Er", "24e", 0.2826, 0, 0], ["Zn", "4a", 0, 0, 0], ["Zn", "24d", 0, 0.25, 0.25], ["Zn", "32f", 0.1262, 0.1262, 0.1262], ["Zn", "32f", 0.3301, 0.3301, 0.3301], ["Ge", "4b", 0.5, 0.5, 0.5]], "relaxed_in": "r²SCAN", "starting_structure": "a calculated one from the Materials Project"}, "ground_state": {"method": "r²SCAN", "program": "our DFT code", "energy_above_hull_meV_per_atom": 3, "magnetic_order_without_4f_moments": "none"}, "notes_on_the_results": {"notes": ["With the transitions between bands, the lowest plasmon lies at 13.30 eV, where the mean ε₁ rises through zero and ε₂, with the free electrons' part, is 0.65.", "The mean ε₂ of the transitions between bands is already over 1 at 0.3 eV, the lowest energy that is looked at, so no onset is given. A clear window, in which it stays under 1 just above the plasmon, is looked for only where the plasmon lies under 5 eV.", "The absorption of a small sphere of it in water has no strong, clear peak between 0.5 and 5 eV, but rises to 82 μm² per μm³ by 5 eV. The sphere's plasmon needs ε₁ near −3.5 and a small ε₂."]}, "run_times": {"this_property": ["Our DFT code, r²SCAN single point with independent-particle optics (30 atoms, 5×5×5 k-mesh, 357 bands, k·p interpolation between the k-points): 3.0 min on 4 vCPUs (AMD EPYC)."]}}